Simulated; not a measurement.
{"formula": "RbKSiSeS2", "space_group": "C2/m", "property": "band gap", "method": {"name": "HSE06, without phonons or spin–orbit coupling, but for the values that name the coupling", "program": "dft", "known_error": "In our tests on 150 semiconductors to which it gave 1 to 4 eV, HSE06 missed the measured gap by 0.3 eV on average, and was up to about 1 eV too narrow in ionic ones."}, "notes": ["Coordinates of k are in the reciprocal axes of the conventional cell."], "structure": {"cell": {"a": 13.398, "b": 6.809, "c": 9.599, "beta": 127}, "sites": [["Rb", "4i", 0.1908, 0, 0.8057], ["K", "4i", 0.414, 0, 0.6418], ["Si", "4i", 0.117, 0, 0.1823], ["Se", "4i", 0.3032, 0, 0.2359], ["S", "4g", 0, 0.2383, 0], ["S", "4i", 0.117, 0, 0.3976]], "relaxed_in": "r²SCAN+rVV10", "starting_structure": "a calculated one from the Open Quantum Materials Database"}, "values": {"band_gap_eV": 3.52, "gap_type": "indirect", "valence_top_at": "Γ", "conduction_bottom_at": "zone-boundary point k = (1, 0, −0.5)", "least_direct_gap_eV": 3.6, "least_direct_gap_at": "zone-boundary point k = (1, 0, −0.5)", "band_gap_with_spin_orbit_eV": 3.52}, "ground_state": {"method": "r²SCAN+rVV10", "program": "dft", "energy_above_hull_meV_per_atom": 3, "band_gap_eV": 2.86, "magnetic_order": "none"}, "notes_on_the_results": {"notes": ["Spin–orbit coupling doesn't change the gap in r²SCAN on this structure, and so is taken not to change HSE06's."]}, "run_times": {"this_property": ["HSE06 single point with band energies (12 atoms, 36 k-points, bands at 4 k-points): 13 s on 16 vCPUs (Intel Xeon).", "r²SCAN single point, 2 runs (12 atoms): 11 s (36 k-points) and 14 s (120 k-points) on 4 vCPUs (Intel Xeon).", "r²SCAN single point with band energies (12 atoms, 36 k-points, bands at 62 k-points): 9 s on 16 vCPUs (Intel Xeon).", "r²SCAN single point with band energies (12 atoms, 36 k-points, bands at 10 k-points): 9 s on 4 vCPUs (Intel Xeon).", "r²SCAN+SOC single point with band energies (12 atoms, 36 k-points, with a search for the band edges over many further k-points): 19 s on 16 vCPUs (Intel Xeon).", "Together these used 13 vCPU-minutes.", "Of these, the runs added for a study of the band edges with spin–orbit coupling (methods run: r²SCAN, r²SCAN+SOC) used 9.7 vCPU-minutes.", "A calculation may also rest on runs that weren't added for it."]}}